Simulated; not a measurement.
{"formula": "Tl2Ba2CuO6", "space_group": "Cmce", "property": "band gap", "method": {"name": "HSE06, without phonons or spin–orbit coupling", "program": "dft", "known_error": "In our tests on nine magnetic oxides of copper, HSE06's gap was always wider than the measured one, by 1.4 eV on average."}, "notes": ["Spin–orbit coupling, which is left out, may narrow or close this gap.", "In our tests on 202 insulators with thallium, it took 0.15 eV off the gap in the median, and up to 1.0.", "HSE06 with spin–orbit coupling isn't set up here for magnets.", "Coordinates of k are in the reciprocal axes of the conventional cell.", "The remaining notes are on the crystal's structure and ground state.", "Without a U, r²SCAN can turn an insulating oxide or halide with moments into a metal.", "r²SCAN can give a metal moments that are too large, or that the real one lacks, and can choose the wrong order."], "values": {"band_gap_eV": 0.61, "gap_type": "indirect", "valence_top_at": "zone-boundary point k = (0, 1, 0.5)", "conduction_bottom_at": "Γ", "least_direct_gap_eV": 1.17, "least_direct_gap_at": "Γ", "band_gap_with_spin_orbit_eV": null, "sizes_of_the_largest_moments_within_atomic_spheres_μB": {"Cu": 0.65}}, "structure": {"cell": {"a": 5.449, "b": 23.577, "c": 5.501}, "sites": [["Tl", "8f", 0, 0.202, 0.014], ["Ba", "8f", 0, 0.0807, 0.5007], ["Cu", "4a", 0, 0, 0], ["O", "8e", 0.25, 0, 0.25], ["O", "8f", 0, 0.1172, 0.0011], ["O", "8f", 0, 0.2119, 0.4598]], "relaxed_in": "r²SCAN", "starting_structure": "a measured one from the Crystallography Open Database"}, "ground_state": {"method": "r²SCAN", "program": "dft", "energy_above_hull_meV_per_atom": 0, "band_gap_eV": 0.0, "band_gap_with_spin_orbit_eV": 0.0, "magnetic_order": "antiferromagnetic"}, "notes_on_the_results": {"notes": ["The structure was relaxed as a metal's, since r²SCAN leaves it no gap."]}, "run_times": {"this_property": ["HSE06 single point with band energies, 2 runs (22 atoms, 60 k-points, bands at 5 k-points, spin-polarised): 88 to 99 s each on 16 vCPUs (AMD EPYC).", "HSE06 single point with band energies (22 atoms, 60 k-points, bands at 5 k-points, spin-polarised): 73 s on 32 vCPUs (AMD EPYC).", "PBEsol+U single point, 2 runs (22 atoms, 9 k-points, spin-polarised): 13 to 14 s each on 4 vCPUs (AMD EPYC).", "PBEsol+U search for the lowest filling of the orbitals (22 atoms, 9 k-points, spin-polarised, light settings): 17 s on 4 vCPUs (AMD EPYC).", "Together these used 92 vCPU-minutes."]}}